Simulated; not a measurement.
{"formula": "La2Ir4Sb3As", "space_group": "P-4m2", "property": "Bader charges", "method": {"name": "r²SCAN, with Bader's analysis of the density", "program": "our DFT code", "known_error": "In our tests on over 100 crystals, our DFT code's and VASP's mean charges of an element differed by 0.01 e in the median, and by about 0.3 e at most, in perchlorates, where our DFT code's match a calculation with all the electrons."}, "notes": ["Sites are numbered by element in the order of the structure's list, and are given only where an element's atoms differ by 0.05 e or more.", "A Bader charge is not an oxidation state: in a salt it's usually smaller, and in an alloy it also counts how the atoms share the space.", "Our own script averages the atoms' charges, and gives any maximum of the density on a bond between two like atoms of a non-metal or metalloid to those atoms.", "Electrons between the atoms, as in an electride, count as an atom's unless the density has a maximum there.", "The values leave out spin–orbit coupling."], "structure": {"cell": {"a": 4.485, "c": 10.487}, "sites": [["La", "2g", 0, 0.5, 0.2557], ["Ir", "1a", 0, 0, 0], ["Ir", "1b", 0.5, 0.5, 0], ["Ir", "2g", 0, 0.5, 0.6147], ["Sb", "1c", 0.5, 0.5, 0.5], ["Sb", "2g", 0, 0.5, 0.8617], ["As", "1d", 0, 0, 0.5]], "relaxed_in": "r²SCAN", "starting_structure": "a calculated one from the Alexandria database"}, "values": {"mean_charges_e": {"La": 1.61, "Ir": -1.03, "Sb": 0.34, "As": -0.11}, "charges_of_unlike_sites_e": {"Ir1": -0.92, "Ir2": -0.91, "Ir3": -1.15, "Sb1": 0.45, "Sb2": 0.29}, "mean_basin_volumes_Å3": {"La": 21.5, "Ir": 22.8, "Sb": 19.8, "As": 17.4}}, "ground_state": {"method": "r²SCAN", "program": "our DFT code", "energy_above_hull_meV_per_atom": 42, "magnetic_order": "none"}, "run_times": {"this_property": ["Our DFT code, r²SCAN single point with Bader charges (10 atoms, 432 k-points, spin-polarised): 67 s on 16 vCPUs (AMD EPYC)."]}}